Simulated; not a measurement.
{"formula": "Ca3Al2P4", "space_group": "C2/c", "property": "point defect", "of": {"defect": "interstitial Al"}, "method": {"name": "HSE06 supercell at one k-point, with the atoms held where r²SCAN left them after a search in PBEsol, and corrected for its size", "program": "VASP 6.6.1, with our DFT code for the band gap and the permittivities, and pydefect 0.10.1 for the correction", "known_error": "This sort of defect wasn't checked systematically, but donors' levels deeper than 0.1 eV were 0.3 eV from measured ones on average, and anion vacancies' 0.5 eV."}, "notes": ["Charges from +3 to −1 were calculated, in a supercell of 54 atoms whose images lie 9.8 Å apart. There, at one mean-value k-point, away from Γ, VASP relaxed 14 defect structures with PBEsol, and then, with r²SCAN, the best at each charge that the defect held. A relaxation stops, often at its first step in the second functional, once it is predicted to gain under 4 meV more in the first or 8 meV in the second, and that gain is counted. One that runs out of steps may have up to 50 meV left. The size correction (after Kumagai and Oba) uses a static permittivity of 14 to 22 by axis.", "Each charge's spin was chosen at a k-point that splits degenerate levels, and in PBEsol unless another came close there, so a higher one may be the true one. Only its likeliest places were calculated, so a lower one may have been missed. Only the nearest neighbours are listed, so longer bonds may be left out.", "The remaining notes are on the crystal's structure and ground state.", "The gap in r²SCAN is typically 20 to 30% too narrow, by our tests."], "caution": "Some of these results are doubtful; see the notes after them.", "structure": {"cell": {"a": 12.631, "b": 9.821, "c": 6.46, "beta": 90.39}, "sites": [["Ca", "4e", 0, 0.0986, 0.25], ["Ca", "8f", 0.1206, 0.3708, 0.972], ["Al", "8f", 0.2037, 0.124, 0.5892], ["P", "8f", 0.1136, 0.3281, 0.4765], ["P", "8f", 0.1558, 0.0859, 0.9359]], "relaxed_in": "r²SCAN", "starting_structure": "a calculated one from the Materials Project"}, "values": {"host_band_gap_eV": 1.93, "stable_charges": [3, 2, 1, 0, -1], "transition_levels": [{"charges": "+3/+2", "above_valence_band_eV": 1.04, "below_conduction_band_eV": 0.89}, {"charges": "+2/+1", "above_valence_band_eV": 1.29, "below_conduction_band_eV": 0.64}, {"charges": "+1/0", "above_valence_band_eV": 1.59, "below_conduction_band_eV": 0.34}, {"charges": "0/-1", "above_valence_band_eV": 1.77, "below_conduction_band_eV": 0.16}]}, "ground_state": {"method": "r²SCAN", "program": "our DFT code", "energy_above_hull_meV_per_atom": 0, "magnetic_order": "none"}, "notes_on_the_results": {"notes": ["VASP then ran HSE06 on five of the defect's structures and on the perfect cell, with the atoms held. Those are the states that were stable in r²SCAN or might become so, and the hybrid hasn't tested any other charge. The valence-band top is the perfect cell's highest level, moved by r²SCAN's step from its k-point to the true top, and the gap of 1.9 eV is HSE06's by our DFT code.", "As the Fermi level rises through the gap, the defect's charge goes from +3 to +2, then +1, then 0, then −1. (+3/+2) lies 1.04 eV above the valence-band top and 0.89 eV below the conduction-band bottom. (+2/+1) lies 1.29 eV above the valence-band top and 0.64 eV below the conduction-band bottom. (+1/0) lies 1.59 eV above the valence-band top and 0.34 eV below the conduction-band bottom. (0/−1) lies 1.77 eV above the valence-band top and 0.16 eV below the conduction-band bottom.", "Counting from the valence-band top, the study from r²SCAN's energies, in the same gap, has (+3/+2) at 1.00 eV; (+2/+1) at 1.31 eV; (+1/0) at 1.53 eV; (0/−1) at 1.80 eV.", "At a charge of +3, it has 4 P at 2.37 to 2.43 Å. At a charge of +2, with one unpaired electron, it has 4 P at 2.39 to 2.53 Å. At a charge of +1, it has 4 P at 2.47 to 2.61 Å, 2 Al at 2.95 Å and 2 Ca at 2.96 to 3.01 Å. At a charge of 0, with one unpaired electron and 43% of the atoms' spin on one Al and one Ca, it has 4 P at 2.54 to 2.73 Å, 2 Al at 2.82 to 2.93 Å and 3 Ca at 2.86 to 3.08 Å. At a charge of −1, it has 4 P at 2.55 to 2.90 Å, 3 Al at 2.61 to 2.81 Å and 1 Ca at 2.78 Å, and one Ca atom has moved 0.9 Å away from it.", "In r²SCAN another spin lay about as low at a charge of +1. The hybrid wasn't run with that spin, so such a charge may be more stable than it seems here.", "The charge 0 is stable by only 0.09 eV, which is within this method's error, so it may not be stable at all."]}, "run_times": {"this_property": ["Our DFT code, r²SCAN single point (18 atoms, 24 k-points): 9 s on 4 vCPUs (Intel Xeon Platinum 8375C).", "Our DFT code, HSE06 single point with band energies (18 atoms, 36 k-points, bands at 1 k-point): 3.3 min on 16 vCPUs (AMD EPYC).", "Our DFT code, r²SCAN single point with band energies (18 atoms, 50 k-points, bands at 4 k-points): 17 s on 4 vCPUs (Intel Xeon 6975P-C).", "Our DFT code, r²SCAN DFPT Γ-point phonons, permittivity and Born charges with their ground state (18 atoms, 48 k-points, further k-points of its own for the field's response): 5.5 min on 4 vCPUs (Intel Xeon 6975P-C).", "pydefect, finite-size charge corrections, 21 runs: 2 to 3 s each on 4 vCPUs (AMD EPYC), summing to 58 s.", "Its runs, timed or not, include those on the perfect crystal, and the semilocal search for the defect's structures."]}}